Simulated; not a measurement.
{"material": "amorphous Zn₇₆Sn₁₈Ga₆ oxide", "nominal_atomic_percent": {"Ga": 2.71, "O": 54.75, "Sn": 8.14, "Zn": 34.39}, "how_its_cells_were_made": "The learned potential PET-MAD-S 1.6 cooled 6 melts of about 100 atoms (starting temperature 2400 to 3500 K) at 53 to 78 K/ps, with its pressure corrected to DFT's, to 45% of their starting temperature, and then to 300 K in a few ps. VASP, in r²SCAN+rVV10 without spin, then relaxed each glass's atoms and volume at 0 K. Springs kept the hot anions from pairing. So fast a quench leaves more disorder than a real glass has, and the composition may really crystallise or unmix.", "cell": "Number 6 of 6. One cell's values scatter about the glass's.", "atoms_in_the_cell": {"Ga": 2, "O": 56, "Sn": 9, "Zn": 35}, "structure": {"method": "A learned potential's quench, last relaxed in r²SCAN+rVV10 by our DFT code.", "cubic_cell_side_angstrom": 10.674, "positions_angstrom": {"Ga": [[4.18, 4.98, 7.93], [1.39, 9.78, 0.28]], "O": [[0.92, 7.98, 6.76], [4.1, 0.76, 8.86], [9.63, 2.12, 8.25], [1.84, 9.04, 9.24], [2.31, 8.05, 1.03], [4.87, 5.46, 9.64], [6.07, 2.69, 8.37], [5.66, 6.88, 4.46], [7.08, 9.66, 5.31], [5.05, 7.29, 1.6], [7.21, 9.33, 2.21], [2.37, 1.07, 4.62], [2.75, 3.08, 0.13], [7.43, 4.58, 4.75], [9.66, 10.25, 8.96], [2.92, 6.14, 7.25], [5.0, 1.49, 5.57], [3.12, 5.25, 1.62], [10.14, 8.56, 3.54], [8.69, 3.77, 2.5], [5.42, 4.47, 2.75], [10.3, 3.61, 10.59], [3.9, 2.16, 2.67], [1.12, 0.85, 10.19], [5.72, 2.76, 0.32], [10.34, 8.93, 0.76], [2.6, 7.37, 4.07], [6.81, 1.43, 3.11], [10.15, 7.15, 9.23], [1.92, 5.87, 10.04], [0.05, 5.65, 4.46], [7.84, 1.23, 10.46], [8.08, 1.98, 6.07], [6.75, 10.53, 8.21], [0.46, 3.07, 5.74], [4.57, 8.27, 9.84], [6.36, 7.32, 7.48], [7.83, 5.27, 10.09], [7.4, 8.06, 10.32], [0.18, 5.83, 1.63], [9.75, 0.92, 1.4], [9.94, 10.28, 6.28], [1.63, 0.53, 7.24], [3.13, 3.36, 7.88], [1.1, 3.15, 2.47], [10.27, 0.96, 3.92], [4.47, 9.8, 3.52], [4.03, 9.18, 6.64], [1.85, 10.34, 2.03], [5.41, 4.72, 6.59], [8.16, 6.43, 2.29], [5.34, 0.03, 0.62], [8.12, 4.85, 7.31], [0.19, 5.13, 7.46], [2.93, 4.34, 4.84], [8.58, 7.13, 5.53]], "Sn": [[6.9, 6.07, 6.02], [5.93, 8.82, 0.65], [0.52, 9.65, 7.82], [4.29, 3.6, 1.34], [0.6, 1.09, 5.6], [6.0, 1.09, 9.65], [9.88, 1.57, 10.12], [3.6, 6.73, 0.18], [1.31, 4.35, 0.77]], "Zn": [[2.84, 7.7, 6.04], [1.83, 4.27, 6.71], [3.8, 2.68, 4.61], [9.3, 5.44, 8.78], [8.97, 8.99, 5.12], [2.06, 1.45, 2.63], [2.99, 8.8, 2.74], [5.11, 0.66, 2.5], [9.9, 2.39, 2.71], [3.94, 5.83, 4.09], [9.07, 8.69, 9.84], [6.87, 3.34, 6.64], [6.32, 6.18, 2.65], [10.28, 6.5, 6.18], [0.5, 7.18, 0.28], [7.83, 0.62, 1.67], [1.12, 4.12, 4.12], [6.57, 3.96, 9.73], [2.49, 1.87, 9.26], [4.46, 2.01, 7.33], [6.95, 3.35, 3.3], [10.6, 10.21, 2.62], [6.94, 0.9, 5.0], [6.58, 6.67, 9.24], [0.76, 7.05, 3.33], [8.94, 5.37, 3.8], [6.1, 9.16, 7.02], [1.28, 6.62, 8.33], [8.85, 8.18, 2.09], [3.79, 10.55, 5.29], [3.67, 9.52, 8.58], [8.94, 4.99, 1.01], [9.54, 3.49, 6.87], [8.45, 0.66, 7.54], [6.06, 8.74, 3.94]]}}, "density": {"method": "The volume that VASP's r²SCAN+rVV10 gave after the learned potential's quench.", "known_error": "It was 4% from the measured density (root mean square) in 45 oxide glasses and dense films.", "g_per_cm3": 6.0}, "thermal_conductivity": {"method": "Calculated by the harmonic theory of Allen and Feldman, in r²SCAN+rVV10 without spin, by our plane-wave PAW DFT code. That relaxed the cell's atoms again at its volume, to 0.003 eV/Å, and found its force constants by perturbation theory, at 500 eV and Γ. They were interpolated to 4×4×4 wavevectors, with the long-ranged forces of the Born charges. A mode's diffusivity sums its couplings to the others by the heat flux, and we gave that sum's delta function a Gaussian's standard deviation of 0.94 meV, which is four spacings of the lower half of the modes. The modes have Bose–Einstein statistics, and the structure is frozen at every temperature. Anharmonicity, the long free paths of sound waves, any electrons' heat and a film's interfaces are left out.", "known_error": "It usually reads low, and it failed its check on films. For about 55 bulk oxide glasses at room temperature, it gave a median 0.8 of the measured value, and 0.65 to 1.1 for eight in ten. About a quarter of those were measured as diffusivities, which we multiplied by our own heat capacities. For 19 oxide and nitride films the median was 0.8 too, but that range was 0.5 to 1.6, and it predicted the changes between one laboratory's films no better than assuming none. In–Zn and In–Ga–Zn oxides read 0.45 to 0.75, and no oxide of Hf or Zr could be checked. Other temperatures are nearly unchecked, and the cold values can be much lower still, as Si₃N₄'s was at 100 K.", "at_300_k_w_per_m_k": 0.833, "along_x_y_and_z_at_300_k_w_per_m_k": [0.829, 0.89, 0.779], "by_temperature_w_per_m_k": {"100 K": 0.494, "150 K": 0.634, "200 K": 0.727, "250 K": 0.79, "300 K": 0.833, "400 K": 0.884, "500 K": 0.912, "600 K": 0.928}}, "dielectric_response": {"method": "Perturbation theory in r²SCAN+rVV10 by our DFT code, on a shifted 2×2×2 mesh, with the ions' part from the harmonic modes at Γ. One soft mode can dominate that part in a cell.", "known_error": "These weren't themselves checked against measurements. In 356 oxide cells both constants were a median 2% above those of a method in VASP, whose static constant erred by about 25% against measured oxides. That one was 1.6 to 1.8 times too high for five of nine films with much La or Zr, and only 0.4 to 0.6 of the four highest measured constants, those of Nb₂O₅, SrTa₂O₆, LaLuO₃ and a bismuth borate.", "electronic_dielectric_constant": 4.28, "static_dielectric_constant": 13.6, "mean_born_charges_e": {"Ga": 2.98, "O": -2.08, "Sn": 3.89, "Zn": 2.15}}, "run_times": ["r²SCAN+rVV10 relaxation, perturbation theory with a field and Allen–Feldman sums in our DFT code (102 atoms): 587 s on 16 vCPUs (AMD EPYC)."]}